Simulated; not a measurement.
{"formula": "Ca8AuBi5", "space_group": "I-4", "property": "spin–orbit splittings at the band edges", "method": {"name": "r²SCAN with spin–orbit coupling", "program": "dft", "known_error": "In our tests on 11 semiconductors with no atom heavier than tellurium, r²SCAN's split-off energies were typically 5% under the measured ones (in Carrier and Wei, arXiv:cond-mat/0403409), while its gaps are usually too narrow, and its spin splittings have had only one test against measurement (Sakano et al., arXiv:1205.3005)."}, "notes": ["The bands, and so the gap, were made self-consistent with spin–orbit coupling, with no atom moved.", "Coordinates of k are in the reciprocal axes of the conventional cell.", "The remaining notes are on the crystal's structure and ground state.", "The ground state's two gaps alone don't show whether spin–orbit coupling has inverted the bands.", "Without spin–orbit coupling, the gap in r²SCAN+rVV10 of a compound of Pb, Bi or Po can be far wider than the real one, as it is in PbTe and Bi₂Te₃.", "With spin–orbit coupling a gap in r²SCAN+rVV10 is usually too narrow, unless the bands are inverted, so it needn't be nearer the real one than the gap without."], "caution": "Some of these results are doubtful; see the notes after them.", "values": {"r²SCAN_gap_without_the_coupling_eV": 0.72, "r²SCAN_gap_with_the_coupling_eV": 0.25, "valence_top_at": "near k = (0.06, 0.01, 0.01)", "conduction_bottom_at": "near k = (0.67, 0, 0)", "valence_spin_splitting_meV": 20, "valence_spin_splitting_coefficient_α_eV_Å": 0.28, "conduction_spin_splitting_meV": 360}, "structure": {"cell": {"a": 9.529, "c": 9.548}, "sites": [["Ca", "8g", 0.0712, 0.3265, 0.9535], ["Ca", "8g", 0.0772, 0.1805, 0.3128], ["Au", "2a", 0, 0, 0], ["Bi", "2c", 0, 0.5, 0.25], ["Bi", "8g", 0.1309, 0.2507, 0.633]], "relaxed_in": "r²SCAN+rVV10", "starting_structure": "a calculated one from the Alexandria database"}, "ground_state": {"method": "r²SCAN+rVV10", "program": "dft", "energy_above_hull_meV_per_atom": 32, "magnetic_order": "none"}, "notes_on_the_results": {"notes": ["In so narrow a gap the coupling may have inverted the bands, which this calculation doesn't check.", "Without the coupling, the valence edge at Γ has three levels within 419 meV. With it, the second pair of levels there lies 206 meV lower than the first, and the third 899 meV lower. The closest fit to one threefold level has a split-off energy of 701 meV. That doesn't count as a value, since levels so far apart may be unrelated, and fit by chance.", "Without the coupling, the conduction edge isn't a threefold level that lies clear of the other bands, so it gets no split-off energy.", "Spins at the valence edge: the band's two branches lie 20 meV apart. The edge lies 0.039 Å⁻¹ from Γ, where time reversal makes them meet, and 3.0 meV higher than the band there. Near Γ they part by 2αk, with a linear coefficient α of 0.28 eV Å across [0 0 1] and next to nothing along it. The two branches carry next to no spin. What they have is about 1% of a full spin, and its share on one axis, 50%, doesn't count.", "Spins at the conduction edge: the band's two branches lie 362 meV apart. The edge is a valley away from the k-points at which time reversal makes them meet, so it has no linear coefficient. Of such points the band comes nearest to the edge at the zone-boundary point k = (0.5, 0, 0.5), 184 meV higher, near which its branches part by 2αk, with α of 1.29 eV Å roughly along [0 0 1], 0.35 roughly along [0 1 0], and 0.14 at right angles to both."]}, "run_times": {"this_property": ["r²SCAN single point, 2 runs (14 atoms): 10 s (3×3×3 k-mesh) and 26 s (96 k-points) on 4 vCPUs (AMD EPYC).", "r²SCAN single point with band energies, 3 runs (14 atoms, 4×4×4 k-mesh): from 10 s (bands at 43 k-points) to 31 s (bands at 30 k-points) on 16 vCPUs, summing to 65 s.", "r²SCAN+SOC single point with band energies (14 atoms, 32 k-points, with a search for the band edges over many further k-points): 2.2 min on 16 vCPUs (AMD EPYC).", "Together these used 56 vCPU-minutes."]}}